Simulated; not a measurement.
{"formula": "V3O4F2", "space_group": "P2_1", "property": "band gap and magnetic moments under pressure", "method": {"name": "r²SCAN+U (U = 1 eV on V), from cells of slightly less and more volume with the shape and atoms relaxed, at 0 K", "program": "dft", "known_error": "In our tests of r²SCAN on nine mostly stiff crystals without moments, the gap's dE/d ln V was on average 1.0 eV from the measured one and its dE/dP 7 meV per GPa, though a soft crystal's error per GPa can be many times that, and those tests say nothing of a magnet's slopes."}, "notes": ["The remaining notes are on the crystal's structure and ground state.", "In our tests on oxides, the gap in r²SCAN with a U missed measured ones by 0.5 eV on average, and was about as often too wide as too narrow.", "r²SCAN+U can choose the wrong magnetic order, or give one to a crystal that really has none."], "caution": "Some of these results are doubtful; see the notes after them.", "values": {"gap_slope_with_pressure_meV_per_GPa": null, "gap_slope_with_log_volume_eV": null, "least_direct_gap_slope_with_log_volume_eV": null, "log_moment_slope_with_log_volume": 0.05, "hydrostatic_bulk_modulus_GPa": 173}, "structure": {"cell": {"a": 5.512, "b": 4.57, "c": 7.583, "beta": 92.97}, "sites": [["V", "2a", 0.0823, 0, 0.3473], ["V", "2a", 0.2675, 0.539, 0.0054], ["V", "2a", 0.3929, 0.0452, 0.6891], ["O", "2a", 0.1207, 0.8288, 0.5741], ["O", "2a", 0.2113, 0.3213, 0.7734], ["O", "2a", 0.2908, 0.7121, 0.2354], ["O", "2a", 0.444, 0.8323, 0.8943], ["F", "2a", 0.0569, 0.2142, 0.1], ["F", "2a", 0.3914, 0.2278, 0.4417]], "relaxed_in": "r²SCAN+U (U = 1 eV on V)", "starting_structure": "a calculated one from the Materials Project"}, "ground_state": {"method": "r²SCAN+U", "program": "dft", "energy_above_hull_meV_per_atom": 9, "band_gap_eV": 0.42, "magnetic_order": "ferromagnetic"}, "notes_on_the_results": {"notes": ["With 2% less and more volume (steps of 0.02 in ln V), and the shape and atoms relaxed, in the same magnetic order, the pressure changes by +3.65 and −3.26 GPa, which is a bulk modulus of 173 GPa. Each 1% of volume changes a by 0.37%, b by 0.37% and c by 0.26%, and the angles too.", "The r²SCAN+U gap changes by −67 meV when squeezed and by +25 meV when stretched. Those make no single slope. The squeezed side alone gives a dE/d ln V of 3.34 eV and the stretched side 1.26, and neither counts as a result.", "The least direct gap changes by −62 meV when squeezed and by +26 meV when stretched. Those make no single slope. The squeezed side alone gives a dE/d ln V of 3.08 eV and the stretched side 1.31, and neither counts as a result.", "The integral of the spin density's size, which is 0.63 μB per atom, changes by −0.09% when squeezed and by +0.12% when stretched, so d ln m/d ln V is 0.05. The net moment doesn't change.", "Its elastic constants didn't settle whether the structure is mechanically stable, and these results are for it with its symmetry kept.", "The remaining notes are on the crystal's structure and ground state.", "Another structure of this formula, one from the Materials Project in space group Pmn2_1, lies 8 meV per atom below the crystal."]}, "run_times": {"this_property": ["r²SCAN+U relaxation in a fixed cell, 7 runs (18 atoms, 200 k-points, spin-polarised): from 37 s (4 steps) to 4.0 min (8 steps) on 16 vCPUs, summing to 11 min.", "r²SCAN+U single point with band energies, 3 runs (18 atoms, 200 k-points, spin-polarised): from 17 s (bands at 59 k-points) to 35 s (bands at 58 k-points) on 16 vCPUs, summing to 85 s.", "Together these used 3.4 vCPU-hours."]}}